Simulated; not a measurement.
{"material": "amorphous Si₇₈Zn₂₂ oxide", "family": "silicate glasses and oxynitrides", "design": {"base": "Si", "second": "Zn", "second_percent": 22, "third": null, "third_percent": 0, "fourth": null, "fourth_percent": 0, "nitrogen": 0}, "nominal_atomic_percent": {"O": 64.03, "Si": 28.06, "Zn": 7.91}, "method": "One cell of this glass, which learned potentials quenched from the melt and DFT then relaxed. One cell's values scatter about the glass's. Springs kept the hot anions from pairing. So fast a quench leaves more disorder than a real glass has, and the composition may really crystallise or unmix. VASP then calculated the cells in r²SCAN+rVV10 at one k-point, without spin. A cell counts as relaxed if no force is over 0.15 eV/Å. A learned potential proposes how the ions follow a strain or a field, and directions in which it slides are pinned. That can leave one cell's modulus a fifth too high. The moduli are Voigt's averages, an upper bound. Neighbours are counted within 1.32 times the cation's usual distance to its three nearest anions, and their means are over the cations. The mean bond length averages each kind of bond's median. The formation energy is from the elements' crystals and molecules, whose runs had their own cutoff and k-meshes, with no correction. The electrons' responses are plain r²SCAN's. The spectrum is of independent electrons on a finer mesh, with the empty bands raised by HSE06's shift. Tauc's line is fitted where α is 30,000 to 200,000 per cm, and no gap is given where it ends well below the cells' lowest transitions. The index is at 633 nm, from ε∞ in a finite field, with that spectrum's dispersion.", "check_against_measurements": {"summary": "Against measurements on dense films and bulk glasses of oxides and oxynitrides, this method's mean error, and its root-mean-square error in a change, were: density 1% low and 5% (45 cases); Young's modulus 18% low and 21% (29 cases); index 1% high and 3% (34 cases); dielectric constant κ 3% low and 37% (76 cases); Tauc gap 13% low and 23% (31 cases, and 1 with no value). Over amorphous materials of all sorts, they were 1% high and 2% for 50 bond lengths, and 1% high and 13% for 53 coordination numbers. No formation energy or thermal conductivity was compared.", "properties": {"density": {"bar": "met", "least_change_taken_as_resolved": "12%"}, "Young's modulus": {"bar": "missed, with an error in a change of 21% (23% among films), against a bar of 11% and 64% for predicting no change", "least_change_taken_as_resolved": "26%"}, "refractive index": {"bar": "missed, with an error in a change of 4.1% among films, against a bar of 3.5% and 19% for predicting no change", "least_change_taken_as_resolved": "7%"}, "dielectric constant κ": {"bar": "missed, with an error in a change of 37% (45% among films), against a bar of 15% and 90% for predicting no change", "least_change_taken_as_resolved": "57%"}, "Tauc gap": {"bar": "missed, with an error in a change of 23%, against a bar of 9% and 39% for predicting no change", "least_change_taken_as_resolved": "26%"}, "mean bond length": {"bar": "missed, with an error in a change of 2.7% among films, against a bar of 2% and 22% for predicting no change", "least_change_taken_as_resolved": "4%"}, "mean coordination number": {"bar": "missed, with an error in a change of 13% (15% among films), against a bar of 10% and 69% for predicting no change", "least_change_taken_as_resolved": "17%"}}}, "atoms_in_the_cell": {"O": 64, "Si": 28, "Zn": 8}, "density_g_per_cm3": 2.508, "youngs_modulus_gpa": 52.206, "mean_coordination": 3.917, "mean_bond_length_angstrom": 1.69, "formation_energy_ev_per_atom": -2.71, "bulk_modulus_gpa": 32.094, "shear_modulus_gpa": 21.241, "failures": [], "structure_from_the_learned_potential": {"cubic_cell_side_angstrom": 11.617, "positions_angstrom": {"O": [[6.486, 0.49, 9.603], [10.904, 0.124, 1.232], [1.312, 10.351, 2.152], [11.088, 9.076, 0.781], [2.859, 2.876, 5.992], [6.536, 8.835, 1.998], [7.981, 2.757, 10.057], [7.589, 2.117, 5.046], [3.151, 6.134, 2.328], [11.066, 11.456, 5.199], [1.634, 9.889, 9.515], [9.226, 9.538, 5.382], [10.118, 4.416, 6.073], [2.09, 0.297, 4.698], [1.961, 0.451, 8.235], [0.55, 2.386, 0.904], [5.104, 3.07, 4.737], [3.056, 1.472, 1.286], [4.183, 10.678, 9.806], [1.207, 4.712, 6.537], [8.065, 7.686, 3.879], [11.544, 0.986, 9.824], [6.372, 7.801, 11.118], [5.225, 10.178, 5.412], [5.638, 6.918, 8.646], [0.386, 2.159, 5.803], [7.785, 5.03, 6.925], [6.117, 10.357, 11.558], [8.838, 5.228, 10.609], [10.226, 7.508, 10.508], [6.366, 1.698, 2.695], [8.092, 0.723, 0.067], [6.633, 6.286, 2.122], [3.958, 10.958, 2.673], [8.061, 7.315, 9.119], [4.971, 4.269, 1.763], [2.21, 2.092, 10.485], [2.972, 3.647, 3.336], [3.325, 5.915, 7.794], [3.136, 8.909, 11.532], [6.273, 4.714, 10.055], [5.461, 7.75, 4.139], [9.742, 2.36, 2.204], [3.458, 5.315, 5.256], [9.059, 0.568, 9.114], [2.721, 8.804, 4.479], [3.489, 8.257, 9.021], [7.373, 3.987, 0.771], [11.261, 10.811, 8.014], [0.374, 1.414, 3.251], [1.179, 2.846, 8.233], [2.589, 4.015, 0.741], [1.689, 7.174, 6.184], [7.034, 8.339, 6.18], [0.111, 8.889, 5.07], [7.087, 4.083, 3.364], [1.832, 9.771, 6.833], [10.218, 10.191, 10.252], [10.013, 5.855, 8.34], [8.504, 9.06, 0.238], [10.427, 10.007, 3.103], [9.36, 7.009, 6.094], [6.413, 9.452, 9.103], [4.47, 7.883, 6.546]], "Si": [[6.909, 9.033, 0.444], [11.088, 1.624, 1.858], [8.448, 8.125, 5.41], [7.594, 4.169, 10.757], [6.627, 7.9, 9.522], [3.622, 3.692, 4.818], [0.593, 0.906, 4.802], [10.484, 11.461, 9.312], [4.183, 7.274, 8.01], [9.337, 6.451, 9.675], [9.333, 5.57, 6.867], [6.525, 2.686, 4.017], [3.106, 9.448, 10.051], [5.552, 8.659, 5.611], [1.322, 1.586, 9.234], [10.608, 9.987, 4.696], [1.371, 3.108, 6.661], [2.397, 5.772, 6.46], [2.099, 2.496, 0.439], [3.389, 4.594, 2.027], [6.706, 7.608, 3.03], [6.509, 4.684, 1.976], [7.919, 1.128, 10.165], [11.358, 10.289, 1.804], [9.998, 8.948, 11.228], [5.793, 10.704, 9.983], [1.261, 10.6, 8.104], [1.589, 8.686, 5.637]], "Zn": [[2.157, 0.438, 2.669], [3.619, 10.664, 4.608], [8.082, 1.816, 1.564], [3.496, 7.197, 3.766], [6.654, 5.096, 8.32], [8.87, 3.241, 5.57], [4.815, 0.901, 2.026], [3.071, 9.797, 1.471]]}}, "structure_relaxed_by_dft": {"cubic_cell_side_angstrom": 11.56, "positions_angstrom": {"O": [[6.438, 0.518, 9.542], [10.848, 0.151, 1.223], [1.284, 10.325, 2.206], [11.053, 9.058, 0.761], [2.816, 2.862, 5.977], [6.51, 8.796, 1.993], [7.956, 2.756, 9.996], [7.554, 2.029, 5.04], [3.156, 6.118, 2.321], [10.973, 11.43, 5.154], [1.611, 9.852, 9.462], [9.164, 9.496, 5.401], [10.081, 4.35, 6.026], [2.076, 0.324, 4.712], [1.952, 0.476, 8.161], [0.559, 2.403, 0.884], [5.06, 2.988, 4.701], [3.063, 1.471, 1.259], [4.145, 10.638, 9.747], [1.168, 4.718, 6.47], [8.041, 7.65, 3.881], [11.479, 0.976, 9.763], [6.324, 7.762, 11.051], [5.226, 10.137, 5.418], [5.622, 6.867, 8.585], [0.333, 2.166, 5.788], [7.749, 4.955, 6.906], [6.087, 10.324, 11.498], [8.787, 5.218, 10.586], [10.221, 7.465, 10.442], [6.359, 1.658, 2.664], [8.099, 0.693, 0.026], [6.621, 6.242, 2.13], [3.945, 10.923, 2.692], [8.046, 7.288, 9.067], [4.959, 4.22, 1.792], [2.218, 2.083, 10.409], [2.93, 3.62, 3.312], [3.284, 5.871, 7.767], [3.104, 8.896, 11.513], [6.218, 4.685, 10.044], [5.441, 7.71, 4.136], [9.683, 2.386, 2.181], [3.469, 5.274, 5.232], [9.003, 0.579, 8.996], [2.721, 8.798, 4.416], [3.475, 8.2, 9.017], [7.351, 3.936, 0.793], [11.208, 10.762, 7.923], [0.378, 1.447, 3.235], [1.127, 2.873, 8.202], [2.603, 4.015, 0.706], [1.7, 7.151, 6.101], [6.996, 8.249, 6.196], [0.105, 8.874, 5.026], [7.062, 4.038, 3.393], [1.858, 9.732, 6.781], [10.142, 10.136, 10.153], [9.981, 5.772, 8.307], [8.47, 8.998, 0.224], [10.314, 9.964, 3.078], [9.329, 6.947, 6.086], [6.385, 9.417, 9.041], [4.418, 7.844, 6.522]], "Si": [[6.874, 8.991, 0.436], [11.039, 1.654, 1.842], [8.411, 8.069, 5.421], [7.557, 4.148, 10.726], [6.602, 7.861, 9.455], [3.592, 3.649, 4.792], [0.574, 0.923, 4.785], [10.422, 11.406, 9.219], [4.148, 7.224, 7.988], [9.313, 6.41, 9.628], [9.297, 5.498, 6.836], [6.499, 2.619, 4.007], [3.075, 9.407, 10.023], [5.529, 8.609, 5.609], [1.308, 1.596, 9.174], [10.521, 9.955, 4.673], [1.321, 3.12, 6.629], [2.385, 5.748, 6.414], [2.108, 2.499, 0.412], [3.377, 4.577, 2.013], [6.685, 7.572, 3.029], [6.495, 4.64, 1.998], [7.888, 1.128, 10.075], [11.285, 10.258, 1.808], [9.965, 8.905, 11.153], [5.754, 10.67, 9.92], [1.265, 10.56, 8.041], [1.59, 8.668, 5.572]], "Zn": [[2.168, 0.472, 2.672], [3.62, 10.659, 4.64], [8.048, 1.766, 1.54], [3.488, 7.153, 3.78], [6.61, 5.037, 8.299], [8.839, 3.157, 5.549], [4.812, 0.879, 1.965], [3.025, 9.725, 1.544]]}}, "run_times": ["melt and quench on the learned potential PET-MAD-S 1.6 (with VASP's single points, to correct its pressure), 6 runs (100 atoms): 5,535 to 5,880 s each on 4 vCPUs (AMD EPYC).", "r²SCAN+rVV10 relaxation in VASP, 6 runs (100 atoms): 511 to 3,012 s each on 16 vCPUs (AMD EPYC).", "r²SCAN response to a field in VASP, 4 runs (100 atoms): 1,295 to 1,739 s each on 16 vCPUs (AMD EPYC).", "r²SCAN response to a field in VASP (again, by damped steps, as the Born charges had missed their sum rule), 3 runs (100 atoms): 1,058 to 1,647 s each on 16 vCPUs (AMD EPYC, Intel Xeon).", "r²SCAN+rVV10 force constants in VASP, 4 runs (100 atoms): 1,351 to 2,055 s each on 16 vCPUs (AMD EPYC, Intel Xeon).", "r²SCAN+rVV10 elastic constants in VASP, 6 runs (100 atoms): 1,616 to 2,989 s each on 16 vCPUs (AMD EPYC).", "HSE06 levels in VASP, 4 runs (100 atoms): 176 to 262 s each on 16 vCPUs (AMD EPYC, Intel Xeon).", "r²SCAN optical spectrum in VASP, 4 runs (100 atoms): 420 to 949 s each on 16 vCPUs (AMD EPYC, Intel Xeon)."]}